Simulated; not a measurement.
{"subject": "A step of wet etching: the Si–O bond of SiF₂–O in the ring SiF₂O(SiH₂O)₃, attacked in water by HF₂⁻, with 3 further water molecules", "context": "The cluster is a free molecule that stands for one site of SiO₂, with no lattice to hold it. The etchant is met in buffered and dilute HF. Clusters and etchants are crossed systematically, so this needn't be a workable etch, and one step's rate isn't a film's etch rate.", "cluster_smiles": "F[Si:1]1(F)O[SiH2]O[SiH2]O[SiH2][O:2]1", "etchant_smiles": "[F-:3].F", "numbered_atoms": "1 is the centre, 2 leaves it, and 3 or an atom like it attacks. Protons on N, O, S and halogens are free to move, so the names are of the starting forms.", "total_charge": -1, "method": {"search": "A learned potential (OrbMol-v2), with a correction for the solvent that we fitted to DFT, searched at random for the complexes, intermediates and saddles, with protons passing directly or by way of the other molecules. It kept only paths on which the named etchant breaks the named bond, though a water may bind the centre too, and which leave the cluster's other bonds whole. So an attack by another of the molecules, on another bond or on a capping group may be faster. Most of that search ran on a quicker network that we taught to copy the potential, which then refined the lowest. All structures are closed shells, so no path by way of radicals, or of the solid's own electrons and holes, was searched.", "structures_and_vibrations": "B3LYP-D4 in PySCF, in a C-PCM continuum of water with SMD's radii (but at least 2 Å for metals), then converged the lowest candidates, followed each saddle downhill to both its ends by relaxations in short steps, and gave the vibrations, by differences of its forces. Its basis is def2-SVP on H to F, and def2-TZVP on heavier atoms without the main groups' f functions, with diffuse functions on N, chalcogens and halogens. Every structure, vibration and energy here is from DFT or beyond. ", "energies": "Final energies are single points by PySCF, in the def2-TZVPD basis with density fitting, in SMD's continuum of water at 25 °C, with SMD18's radii for Br and I and at least 2 Å for each metal. Elements past Kr have def2's scalar-relativistic core potentials, and there is no other relativity, no spin–orbit coupling and no counterpoise correction. The second continuum is C-PCM, with 1.2 times the van der Waals radii (1.32 Å for H, and at least 2.4 Å for metals) and no surface tensions. The values in a vacuum are on the same structures. There most ions with two or more negative charges don't bind their last electrons, which only the basis holds in. CCSD(T) is a composite estimate of its basis limit in a vacuum, with ωB97M-V's solvation energy added: Hartree–Fock in quadruple zeta, MP2's correlation extrapolated from triple and quadruple zeta (both by PySCF), and Psi4's DLPNO-CCSD(T) less its local MP2 in triple zeta, with its normal cut-offs, but for a tight one on pairs and looser ones on triples. The bases are jun-cc-pV(n+d)Z for H, B to F and Al to Cl, cc-pwCVnZ for the d block, and aug-cc-pwCVnZ less its highest diffuse shell for the heavier p block, with core potentials from Cu on. The d block's outer cores and the heavier p block's d shells are correlated, and other cores are frozen. On 14 small reactions of ours, the local approximation was 0.014 eV (0.6% of their mean size) from canonical CCSD(T) on average, and at most 0.04 eV (3%), and bound every complex a little too weakly.", "charges_and_bond_orders": "Charges, Wiberg's bond orders (both in intrinsic atomic orbitals) and frontier levels are ωB97M-V's in SMD. Atoms are numbered by their lines in that point's own structure, and angles are in degrees.", "free_energies": "A free energy adds to each method's energy the zero-point and thermal terms of a rigid rotor and harmonic oscillator, with Grimme's free-rotor entropy for soft modes, at 1 mol/L. Each state is the lowest arrangement that was found for it, with no symmetry number or entropy of conformers, so values are for one bond. Changes of conformer and of hydrogen bonds, the moves of protons away from an intermediate's centre or within the reactants' and products' complexes, and a metal's uptake of water are all taken to be fast.", "barriers_and_rates": "The barrier is the largest rise in free energy along the path, from the separate reactants, their complex, or any intermediate that is reached before that rise's top. B3LYP-D4, with estimated thermal terms, judges which minima off the path are so reached. But where such a minimum seemed deep enough to raise the barrier, and its way in lay within about 30 kJ/mol of that top, ωB97M-V at 25 °C settles it for all methods. Every method's barrier is along the path that is lowest by ωB97M-V, which needn't be its own lowest. Rates are Eyring's, with no tunnelling or recrossing. The continuum is that of pure water at 25 °C at every temperature, which is a rough stand-in for a hot or concentrated bath, and its own entropy is counted in the energy. Bringing molecules together costs a gas's entropy here, so a barrier from the separate reactants probably grows too fast with temperature, by roughly 15 kJ/mol in 100 K, and these rates give no reliable activation energy."}, "known_errors": "These calculations missed their check against measurements, in every method. On 31 measured rates of molecules in water, ωB97M-V's barriers are 13 kJ/mol (17%) off on average, which is over a hundredfold in rate. It orders 49 of 53 clearly different pairs of molecules' rates rightly, but its differences are about as far off as the measured ones are large. Against 19 etch rates of Si, Ge and their compounds, each taken as one site's barrier, it's 27 kJ/mol (30%) off, and orders only 16 of 21 clear pairs rightly, so it doesn't predict selectivities. Its 22 activation energies are 30 kJ/mol (51%) too low on average. No molecule tested an oxidation, fluoride's attack on Si, or any bond of Si or Ge but Si–O, and nothing tested HfO₂, ZrO₂, a low-k film or any III–V compound but AlN. For Si–O bonds, ωB97M-V's barriers are 13 kJ/mol (19%) too high on average for four methylsiloxanes with H₃O⁺ and OH⁻, but 30 (30%) too low against six etch rates of silica. In our own tests, three new searches in place of the one, with an earlier and less thorough way of following them up, moved 102 barriers by 4 kJ/mol (6%) on average, 13 of them by over 10, and by at most 26. Converging and vibrating the structures again in a triple-zeta basis on every atom moved 21 smaller cases' barriers by 1.2 kJ/mol (1.4%) on average, and by at most 4. The forces leave out the grid's response. Adding it, on a finer grid, moved 34 structures' free energies by 0.3 kJ/mol on average (0.4% of a typical barrier), and by at most 3.", "separate_reactants": {"about": "The zero of every level is the cluster alone at 1 mol/L, and the etchant together with its waters at 1 mol/L, each in the continuum. The etchant's waters are arranged as in a further search, for forms with fewer hydrogen bonds, whose softer vibrations lower the free energy. ", "cluster": {"centre": "Si2", "centre's_charge": 2.09, "centre's_neighbours": [{"atoms": "Si2–O10", "group": "O(Si), which leaves", "length_ang": 1.593, "bond_order": 0.77, "charge": -1.02, "hydrogen_bonds_accepted": 0}, {"atoms": "Si2–F1", "group": "F", "length_ang": 1.594, "bond_order": 0.65, "charge": -0.57, "hydrogen_bonds_accepted": 0, "angle_from_the_leaving_atom": 110}, {"atoms": "Si2–F3", "group": "F", "length_ang": 1.594, "bond_order": 0.65, "charge": -0.57, "hydrogen_bonds_accepted": 0, "angle_from_the_leaving_atom": 109}, {"atoms": "Si2–O4", "group": "O(Si)", "length_ang": 1.593, "bond_order": 0.77, "charge": -1.02, "hydrogen_bonds_accepted": 0, "angle_from_the_leaving_atom": 115}], "highest_filled_eV": -10.868, "lowest_empty_eV": 0.735, "imaginary_modes_counted_as_real_per_cm": ["10i"]}, "etchant_with_its_waters": {"molecules": "HF₂⁻ + 3 H₂O", "highest_filled_eV": -11.33, "imaginary_modes_counted_as_real_per_cm": ["52i"]}}, "mechanism": "associative: the centre takes a new group, and the bond breaks afterwards", "lowest_path_found": [{"point": "the reactants' complex", "molecules": "Si₄H₆O₄F₂ + HF₂⁻ + 3 H₂O", "free_energy_at_25_C_kJ_per_mol": {"ωB97M-V": 23.3, "PBE0-D3(BJ)": 32.2, "r²SCAN-D4": 18.3, "LC-ωPBE-D3(BJ)": 33.6, "ωB97M-V in C-PCM": 24.9}, "energy_without_thermal_terms_by_ωB97M-V_kJ_per_mol": -52.0, "centre": "Si2", "centre's_charge": 2.06, "centre's_neighbours": [{"atoms": "Si2–O10", "group": "O(Si), which leaves", "length_ang": 1.597, "bond_order": 0.76, "charge": -1.01, "hydrogen_bonds_accepted": 0}, {"atoms": "Si2–F1", "group": "F", "length_ang": 1.603, "bond_order": 0.63, "charge": -0.58, "hydrogen_bonds_accepted": 0, "angle_from_the_leaving_atom": 106}, {"atoms": "Si2–F3", "group": "F", "length_ang": 1.595, "bond_order": 0.64, "charge": -0.57, "hydrogen_bonds_accepted": 0, "angle_from_the_leaving_atom": 112}, {"atoms": "Si2–O4", "group": "O(Si)", "length_ang": 1.598, "bond_order": 0.77, "charge": -1.01, "hydrogen_bonds_accepted": 0, "angle_from_the_leaving_atom": 117}]}, {"point": "saddle 1", "what": "Between the two ends of its descents, Si2–F12 forms.", "unstable_mode_per_cm": "91i", "that_mode_mostly_changes": ["Si2–F12"], "free_energy_at_25_C_kJ_per_mol": {"ωB97M-V": 31.4, "PBE0-D3(BJ)": 40.0, "r²SCAN-D4": 25.3, "LC-ωPBE-D3(BJ)": 41.3, "ωB97M-V in C-PCM": 30.5}, "energy_without_thermal_terms_by_ωB97M-V_kJ_per_mol": -52.9, "centre": "Si2", "centre's_charge": 2.03, "centre's_neighbours": [{"atoms": "Si2–O10", "group": "O(Si), which leaves", "length_ang": 1.61, "bond_order": 0.75, "charge": -1.01, "hydrogen_bonds_accepted": 0}, {"atoms": "Si2–F1", "group": "F", "length_ang": 1.599, "bond_order": 0.64, "charge": -0.57, "hydrogen_bonds_accepted": 0, "angle_from_the_leaving_atom": 116}, {"atoms": "Si2–F3", "group": "F", "length_ang": 1.62, "bond_order": 0.6, "charge": -0.6, "hydrogen_bonds_accepted": 0, "angle_from_the_leaving_atom": 102}, {"atoms": "Si2–O4", "group": "O(Si)", "length_ang": 1.609, "bond_order": 0.75, "charge": -1.01, "hydrogen_bonds_accepted": 0, "angle_from_the_leaving_atom": 119}, {"atoms": "Si2–F12", "group": "F", "length_ang": 2.424, "bond_order": 0.14, "charge": -0.65, "hydrogen_bonds_accepted": 2, "angle_from_the_leaving_atom": 79}]}, {"point": "intermediate 1", "what": "an adduct", "molecules": "Si₄H₆O₄F₃⁻ + HF + 3 H₂O", "free_energy_at_25_C_kJ_per_mol": {"ωB97M-V": 0.2, "PBE0-D3(BJ)": 7.4, "r²SCAN-D4": -4.0, "LC-ωPBE-D3(BJ)": 7.9, "ωB97M-V in C-PCM": -3.1}, "energy_without_thermal_terms_by_ωB97M-V_kJ_per_mol": -86.8, "centre": "Si2", "centre's_charge": 1.99, "centre's_neighbours": [{"atoms": "Si2–O10", "group": "O(Si), which leaves", "length_ang": 1.671, "bond_order": 0.66, "charge": -1.0, "hydrogen_bonds_accepted": 1}, {"atoms": "Si2–F1", "group": "F", "length_ang": 1.731, "bond_order": 0.47, "charge": -0.62, "hydrogen_bonds_accepted": 0, "angle_from_the_leaving_atom": 90}, {"atoms": "Si2–F3", "group": "F", "length_ang": 1.681, "bond_order": 0.52, "charge": -0.64, "hydrogen_bonds_accepted": 0, "angle_from_the_leaving_atom": 91}, {"atoms": "Si2–O4", "group": "O(Si)", "length_ang": 1.671, "bond_order": 0.66, "charge": -1.0, "hydrogen_bonds_accepted": 1, "angle_from_the_leaving_atom": 119}, {"atoms": "Si2–F12", "group": "F", "length_ang": 1.637, "bond_order": 0.61, "charge": -0.59, "hydrogen_bonds_accepted": 0, "angle_from_the_leaving_atom": 120}]}, {"point": "saddle 2", "what": "Between the two ends of its descents, Si2–F12 forms, H22 moves from F12 to O15 and H28 moves from O15 to O14.", "unstable_mode_per_cm": "110i", "that_mode_mostly_changes": ["Si2–F12", "O15–H22"], "free_energy_at_25_C_kJ_per_mol": {"ωB97M-V": 24.2, "PBE0-D3(BJ)": 37.0, "r²SCAN-D4": 17.1, "LC-ωPBE-D3(BJ)": 35.4, "ωB97M-V in C-PCM": 26.4}, "energy_without_thermal_terms_by_ωB97M-V_kJ_per_mol": -61.8, "centre": "Si2", "centre's_charge": 1.96, "centre's_neighbours": [{"atoms": "Si2–O10", "group": "O(Si), which leaves", "length_ang": 1.728, "bond_order": 0.57, "charge": -1.0, "hydrogen_bonds_accepted": 1}, {"atoms": "Si2–F1", "group": "F", "length_ang": 1.676, "bond_order": 0.55, "charge": -0.63, "hydrogen_bonds_accepted": 0, "angle_from_the_leaving_atom": 162}, {"atoms": "Si2–F3", "group": "F", "length_ang": 1.702, "bond_order": 0.5, "charge": -0.61, "hydrogen_bonds_accepted": 0, "angle_from_the_leaving_atom": 89}, {"atoms": "Si2–O4", "group": "O(Si)", "length_ang": 1.686, "bond_order": 0.62, "charge": -1.03, "hydrogen_bonds_accepted": 0, "angle_from_the_leaving_atom": 100}, {"atoms": "Si2–F11", "group": "F", "length_ang": 1.672, "bond_order": 0.54, "charge": -0.63, "hydrogen_bonds_accepted": 0, "angle_from_the_leaving_atom": 89}, {"atoms": "Si2–F12", "group": "FH", "length_ang": 2.254, "bond_order": 0.19, "charge": -0.53, "hydrogen_bonds_accepted": 0, "angle_from_the_leaving_atom": 83}], "other_changing_bonds": [{"atoms": "F12–H22", "length_ang": 1.069, "bond_order": 0.48}, {"atoms": "O15–H22", "length_ang": 1.301, "bond_order": 0.34}]}, {"point": "intermediate 2", "what": "an adduct", "molecules": "Si₄H₆O₄F₄²⁻ + H₃O⁺ + 2 H₂O", "free_energy_at_25_C_kJ_per_mol": {"ωB97M-V": 1.9, "PBE0-D3(BJ)": 14.3, "r²SCAN-D4": -9.0, "LC-ωPBE-D3(BJ)": 12.9, "ωB97M-V in C-PCM": 8.1}, "energy_without_thermal_terms_by_ωB97M-V_kJ_per_mol": -99.5, "centre": "Si2", "centre's_charge": 1.94, "centre's_neighbours": [{"atoms": "Si2–O10", "group": "O(Si), which leaves", "length_ang": 1.811, "bond_order": 0.48, "charge": -0.97, "hydrogen_bonds_accepted": 1}, {"atoms": "Si2–F1", "group": "F", "length_ang": 1.725, "bond_order": 0.47, "charge": -0.62, "hydrogen_bonds_accepted": 0, "angle_from_the_leaving_atom": 89}, {"atoms": "Si2–F3", "group": "F", "length_ang": 1.714, "bond_order": 0.48, "charge": -0.62, "hydrogen_bonds_accepted": 1, "angle_from_the_leaving_atom": 90}, {"atoms": "Si2–O4", "group": "O(Si)", "length_ang": 1.774, "bond_order": 0.52, "charge": -1.0, "hydrogen_bonds_accepted": 1, "angle_from_the_leaving_atom": 90}, {"atoms": "Si2–F11", "group": "F", "length_ang": 1.702, "bond_order": 0.51, "charge": -0.65, "hydrogen_bonds_accepted": 0, "angle_from_the_leaving_atom": 179}, {"atoms": "Si2–F12", "group": "F", "length_ang": 1.704, "bond_order": 0.51, "charge": -0.65, "hydrogen_bonds_accepted": 0, "angle_from_the_leaving_atom": 89}]}, {"point": "saddle 3", "what": "Between the two ends of its descents, H22 moves from O15 to O10.", "unstable_mode_per_cm": "525i", "that_mode_mostly_changes": ["O15–H22", "O10–H22"], "free_energy_at_25_C_kJ_per_mol": {"ωB97M-V": -7.9, "PBE0-D3(BJ)": 4.6, "r²SCAN-D4": -18.6, "LC-ωPBE-D3(BJ)": 2.7, "ωB97M-V in C-PCM": -5.3}, "energy_without_thermal_terms_by_ωB97M-V_kJ_per_mol": -99.0, "note": "By ωB97M-V, with the thermal terms, it lies under a neighbouring minimum, and so is no barrier from that side.", "centre": "Si2", "centre's_charge": 1.95, "centre's_neighbours": [{"atoms": "Si2–O10", "group": "OH(Si), which leaves", "length_ang": 1.869, "bond_order": 0.42, "charge": -0.9, "hydrogen_bonds_accepted": 0}, {"atoms": "Si2–F1", "group": "F", "length_ang": 1.717, "bond_order": 0.47, "charge": -0.61, "hydrogen_bonds_accepted": 0, "angle_from_the_leaving_atom": 87}, {"atoms": "Si2–F3", "group": "F", "length_ang": 1.704, "bond_order": 0.49, "charge": -0.61, "hydrogen_bonds_accepted": 1, "angle_from_the_leaving_atom": 89}, {"atoms": "Si2–O4", "group": "O(Si)", "length_ang": 1.758, "bond_order": 0.53, "charge": -1.01, "hydrogen_bonds_accepted": 1, "angle_from_the_leaving_atom": 89}, {"atoms": "Si2–F11", "group": "F", "length_ang": 1.69, "bond_order": 0.53, "charge": -0.64, "hydrogen_bonds_accepted": 0, "angle_from_the_leaving_atom": 178}, {"atoms": "Si2–F12", "group": "F", "length_ang": 1.696, "bond_order": 0.52, "charge": -0.64, "hydrogen_bonds_accepted": 0, "angle_from_the_leaving_atom": 88}], "other_changing_bonds": [{"atoms": "O10–H22", "length_ang": 1.187, "bond_order": 0.43}, {"atoms": "O15–H22", "length_ang": 1.232, "bond_order": 0.4}]}, {"point": "intermediate 3", "what": "an adduct", "molecules": "Si₄H₇O₄F₄⁻ + 3 H₂O", "energy_without_thermal_terms_by_ωB97M-V_kJ_per_mol": -102.6, "note": "It's the same molecule as intermediate 5, but for its conformer and any protons away from the centre, with a like group named as the one that leaves. So no saddle need be crossed between them.", "centre": "Si2", "centre's_charge": 1.97, "centre's_neighbours": [{"atoms": "Si2–O10", "group": "OH(Si), which leaves", "length_ang": 1.946, "bond_order": 0.35, "charge": -0.85, "hydrogen_bonds_accepted": 0}, {"atoms": "Si2–F1", "group": "F", "length_ang": 1.713, "bond_order": 0.48, "charge": -0.62, "hydrogen_bonds_accepted": 0, "angle_from_the_leaving_atom": 85}, {"atoms": "Si2–F3", "group": "F", "length_ang": 1.68, "bond_order": 0.52, "charge": -0.64, "hydrogen_bonds_accepted": 0, "angle_from_the_leaving_atom": 87}, {"atoms": "Si2–O4", "group": "O(Si)", "length_ang": 1.749, "bond_order": 0.54, "charge": -1.01, "hydrogen_bonds_accepted": 1, "angle_from_the_leaving_atom": 88}, {"atoms": "Si2–F11", "group": "F", "length_ang": 1.679, "bond_order": 0.54, "charge": -0.64, "hydrogen_bonds_accepted": 0, "angle_from_the_leaving_atom": 178}, {"atoms": "Si2–F12", "group": "F", "length_ang": 1.69, "bond_order": 0.52, "charge": -0.64, "hydrogen_bonds_accepted": 0, "angle_from_the_leaving_atom": 86}]}, {"point": "saddle 4", "what": "Between the two ends of its descents, Si2–O10 breaks.", "unstable_mode_per_cm": "61i", "that_mode_mostly_changes": ["Si2–O10"], "free_energy_at_25_C_kJ_per_mol": {"ωB97M-V": 8.3, "PBE0-D3(BJ)": 21.0, "r²SCAN-D4": 5.8, "LC-ωPBE-D3(BJ)": 22.0, "ωB97M-V in C-PCM": 9.6}, "energy_without_thermal_terms_by_ωB97M-V_kJ_per_mol": -81.8, "centre": "Si2", "centre's_charge": 2.03, "centre's_neighbours": [{"atoms": "Si2–O10", "group": "OH(Si), which leaves", "length_ang": 3.015, "bond_order": 0.04, "charge": -0.91, "hydrogen_bonds_accepted": 0}, {"atoms": "Si2–F1", "group": "F", "length_ang": 1.647, "bond_order": 0.59, "charge": -0.6, "hydrogen_bonds_accepted": 0, "angle_from_the_leaving_atom": 70}, {"atoms": "Si2–F3", "group": "F", "length_ang": 1.631, "bond_order": 0.59, "charge": -0.61, "hydrogen_bonds_accepted": 0, "angle_from_the_leaving_atom": 176}, {"atoms": "Si2–O4", "group": "O(Si)", "length_ang": 1.688, "bond_order": 0.63, "charge": -1.0, "hydrogen_bonds_accepted": 1, "angle_from_the_leaving_atom": 75}, {"atoms": "Si2–F11", "group": "F", "length_ang": 1.675, "bond_order": 0.54, "charge": -0.63, "hydrogen_bonds_accepted": 0, "angle_from_the_leaving_atom": 84}, {"atoms": "Si2–F12", "group": "F", "length_ang": 1.696, "bond_order": 0.51, "charge": -0.62, "hydrogen_bonds_accepted": 0, "angle_from_the_leaving_atom": 86}]}, {"point": "the products' complex", "molecules": "Si₄H₇O₄F₄⁻ + 3 H₂O", "free_energy_at_25_C_kJ_per_mol": {"PBE0-D3(BJ)": -1.1, "r²SCAN-D4": -14.3, "LC-ωPBE-D3(BJ)": 2.2, "ωB97M-V in C-PCM": -7.7}, "energy_without_thermal_terms_by_ωB97M-V_kJ_per_mol": -96.2, "centre": "Si2", "centre's_charge": 2.04, "centre's_neighbours": [{"atoms": "Si2–O10", "group": "OH(Si), which leaves", "length_ang": 4.303, "bond_order": 0, "charge": -0.91, "hydrogen_bonds_accepted": 1}, {"atoms": "Si2–F1", "group": "F", "length_ang": 1.634, "bond_order": 0.6, "charge": -0.6, "hydrogen_bonds_accepted": 0}, {"atoms": "Si2–F3", "group": "F", "length_ang": 1.633, "bond_order": 0.6, "charge": -0.59, "hydrogen_bonds_accepted": 0}, {"atoms": "Si2–O4", "group": "O(Si)", "length_ang": 1.651, "bond_order": 0.68, "charge": -1.02, "hydrogen_bonds_accepted": 0}, {"atoms": "Si2–F11", "group": "F", "length_ang": 1.694, "bond_order": 0.52, "charge": -0.63, "hydrogen_bonds_accepted": 0}, {"atoms": "Si2–F12", "group": "F", "length_ang": 1.709, "bond_order": 0.5, "charge": -0.62, "hydrogen_bonds_accepted": 1}]}], "barrier": {"at_25_C_kJ_per_mol": {"ωB97M-V": 31.4, "PBE0-D3(BJ)": 40.0, "r²SCAN-D4": 25.3, "LC-ωPBE-D3(BJ)": 41.3, "ωB97M-V in C-PCM": 30.5}, "range_over_the_methods_kJ_per_mol": 16.0, "that_range_as_percent_of_ωB97M-V's_barrier": 51, "by_ωB97M-V_it_runs": "from the separate reactants to saddle 1", "its_parts_by_ωB97M-V_kJ_per_mol": {"energy_in_a_vacuum": -102.7, "the_continuum": 49.8, "zero_point_energy": 15.5, "thermal_enthalpy": -7.5, "minus_T_times_entropy": 76.2}, "the_same_rise_by_the_structures'_B3LYP-D4_kJ_per_mol": 41.7}, "rates": [{"celsius": 25, "barrier_by_ωB97M-V_kJ_per_mol": 31.4, "log10_of_the_rate_per_second_with_1_mol_per_L_of_etchant": {"ωB97M-V": 7.3, "PBE0-D3(BJ)": 5.8, "r²SCAN-D4": 8.4, "LC-ωPBE-D3(BJ)": 5.6, "ωB97M-V in C-PCM": 7.5}, "log10_of_the_dilute_rate_constant_from_the_separate_reactants_by_ωB97M-V_L_per_mol_s": 7.3}, {"celsius": 80, "barrier_by_ωB97M-V_kJ_per_mol": 44.3, "log10_of_the_rate_per_second_with_1_mol_per_L_of_etchant": {"ωB97M-V": 6.3, "PBE0-D3(BJ)": 5.0, "r²SCAN-D4": 7.2}}], "other_minima": [{"point": "intermediate 4", "what": "an adduct", "molecules": "Si₄H₈O₅F₃⁻ + HF + 2 H₂O", "free_energy_at_25_C_kJ_per_mol": {"ωB97M-V": 11.5, "PBE0-D3(BJ)": 24.1, "r²SCAN-D4": 5.3, "LC-ωPBE-D3(BJ)": 20.1, "ωB97M-V in C-PCM": 12.8}, "energy_without_thermal_terms_by_ωB97M-V_kJ_per_mol": -80.7, "centre": "Si2", "centre's_charge": 1.93, "centre's_neighbours": [{"atoms": "Si2–O10", "group": "O(Si), which leaves", "length_ang": 1.756, "bond_order": 0.53, "charge": -1.0, "hydrogen_bonds_accepted": 1}, {"atoms": "Si2–F1", "group": "F", "length_ang": 1.717, "bond_order": 0.48, "charge": -0.62, "hydrogen_bonds_accepted": 0, "angle_from_the_leaving_atom": 90}, {"atoms": "Si2–F3", "group": "F", "length_ang": 1.688, "bond_order": 0.51, "charge": -0.65, "hydrogen_bonds_accepted": 0, "angle_from_the_leaving_atom": 90}, {"atoms": "Si2–O4", "group": "O(Si)", "length_ang": 1.717, "bond_order": 0.59, "charge": -1.02, "hydrogen_bonds_accepted": 0, "angle_from_the_leaving_atom": 96}, {"atoms": "Si2–F12", "group": "F", "length_ang": 1.699, "bond_order": 0.52, "charge": -0.64, "hydrogen_bonds_accepted": 0, "angle_from_the_leaving_atom": 169}, {"atoms": "Si2–O15", "group": "OH₂", "length_ang": 1.961, "bond_order": 0.36, "charge": -0.69, "hydrogen_bonds_accepted": 0, "angle_from_the_leaving_atom": 85}]}, {"point": "intermediate 5", "what": "an adduct", "molecules": "Si₄H₇O₄F₄⁻ + 3 H₂O", "free_energy_at_25_C_kJ_per_mol": {"ωB97M-V": -9.8, "PBE0-D3(BJ)": 5.4, "r²SCAN-D4": -15.6, "LC-ωPBE-D3(BJ)": 2.8, "ωB97M-V in C-PCM": -8.5}, "energy_without_thermal_terms_by_ωB97M-V_kJ_per_mol": -104.3, "note": "It's the same molecule as intermediate 3, but for its conformer and any protons away from the centre, with a like group named as the one that leaves. So no saddle need be crossed between them.", "centre": "Si2", "centre's_charge": 1.96, "centre's_neighbours": [{"atoms": "Si2–O10", "group": "O(Si), which leaves", "length_ang": 1.747, "bond_order": 0.55, "charge": -1.01, "hydrogen_bonds_accepted": 1}, {"atoms": "Si2–F1", "group": "F", "length_ang": 1.71, "bond_order": 0.48, "charge": -0.61, "hydrogen_bonds_accepted": 0, "angle_from_the_leaving_atom": 91}, {"atoms": "Si2–F3", "group": "F", "length_ang": 1.696, "bond_order": 0.5, "charge": -0.61, "hydrogen_bonds_accepted": 1, "angle_from_the_leaving_atom": 90}, {"atoms": "Si2–O4", "group": "OH(Si)", "length_ang": 1.925, "bond_order": 0.37, "charge": -0.85, "hydrogen_bonds_accepted": 0, "angle_from_the_leaving_atom": 88}, {"atoms": "Si2–F11", "group": "F", "length_ang": 1.679, "bond_order": 0.54, "charge": -0.64, "hydrogen_bonds_accepted": 0, "angle_from_the_leaving_atom": 93}, {"atoms": "Si2–F12", "group": "F", "length_ang": 1.691, "bond_order": 0.53, "charge": -0.64, "hydrogen_bonds_accepted": 0, "angle_from_the_leaving_atom": 175}]}, {"point": "intermediate 6", "what": "an adduct", "molecules": "Si₄H₈O₅F₃⁻ + HF + 2 H₂O", "free_energy_at_25_C_kJ_per_mol": {"ωB97M-V": 24.4, "PBE0-D3(BJ)": 35.0, "r²SCAN-D4": 17.0, "LC-ωPBE-D3(BJ)": 31.3, "ωB97M-V in C-PCM": 22.8}, "energy_without_thermal_terms_by_ωB97M-V_kJ_per_mol": -67.4, "centre": "Si2", "centre's_charge": 1.94, "centre's_neighbours": [{"atoms": "Si2–O10", "group": "OH(Si), which leaves", "length_ang": 1.982, "bond_order": 0.34, "charge": -0.85, "hydrogen_bonds_accepted": 0}, {"atoms": "Si2–F1", "group": "F", "length_ang": 1.711, "bond_order": 0.49, "charge": -0.61, "hydrogen_bonds_accepted": 0, "angle_from_the_leaving_atom": 84}, {"atoms": "Si2–F3", "group": "F", "length_ang": 1.693, "bond_order": 0.52, "charge": -0.64, "hydrogen_bonds_accepted": 0, "angle_from_the_leaving_atom": 85}, {"atoms": "Si2–O4", "group": "O(Si)", "length_ang": 1.717, "bond_order": 0.57, "charge": -1.03, "hydrogen_bonds_accepted": 0, "angle_from_the_leaving_atom": 88}, {"atoms": "Si2–F12", "group": "F", "length_ang": 1.681, "bond_order": 0.53, "charge": -0.64, "hydrogen_bonds_accepted": 0, "angle_from_the_leaving_atom": 176}, {"atoms": "Si2–O15", "group": "OH", "length_ang": 1.768, "bond_order": 0.53, "charge": -0.81, "hydrogen_bonds_accepted": 1, "angle_from_the_leaving_atom": 88}]}], "ways_into_side_wells": [{"from": "intermediate 1", "to": "intermediate 4", "point": "saddle 5", "what": "Between the two ends of its descents, Si2–O15 forms.", "unstable_mode_per_cm": "76i", "that_mode_mostly_changes": ["Si2–O15"], "free_energy_at_25_C_kJ_per_mol": {"ωB97M-V": 22.6, "PBE0-D3(BJ)": 34.5, "r²SCAN-D4": 19.3, "LC-ωPBE-D3(BJ)": 32.8, "ωB97M-V in C-PCM": 22.2}, "energy_without_thermal_terms_by_ωB97M-V_kJ_per_mol": -60.4, "centre": "Si2", "centre's_charge": 1.97, "centre's_neighbours": [{"atoms": "Si2–O10", "group": "O(Si), which leaves", "length_ang": 1.706, "bond_order": 0.61, "charge": -0.99, "hydrogen_bonds_accepted": 1}, {"atoms": "Si2–F1", "group": "F", "length_ang": 1.712, "bond_order": 0.49, "charge": -0.62, "hydrogen_bonds_accepted": 0, "angle_from_the_leaving_atom": 88}, {"atoms": "Si2–F3", "group": "F", "length_ang": 1.676, "bond_order": 0.54, "charge": -0.63, "hydrogen_bonds_accepted": 0, "angle_from_the_leaving_atom": 89}, {"atoms": "Si2–O4", "group": "O(Si)", "length_ang": 1.664, "bond_order": 0.65, "charge": -1.03, "hydrogen_bonds_accepted": 0, "angle_from_the_leaving_atom": 107}, {"atoms": "Si2–F12", "group": "F", "length_ang": 1.657, "bond_order": 0.58, "charge": -0.61, "hydrogen_bonds_accepted": 0, "angle_from_the_leaving_atom": 148}, {"atoms": "Si2–O15", "group": "OH₂", "length_ang": 2.852, "bond_order": 0.08, "charge": -0.8, "hydrogen_bonds_accepted": 0, "angle_from_the_leaving_atom": 76}]}, {"from": "intermediate 4", "to": "intermediate 6", "point": "saddle 6", "what": "Between the two ends of its descents, H22 moves from O14 to O10 and H27 moves from O15 to F11.", "unstable_mode_per_cm": "417i", "that_mode_mostly_changes": ["O14–H22", "O10–H22"], "free_energy_at_25_C_kJ_per_mol": {"ωB97M-V": 26.9, "PBE0-D3(BJ)": 33.4, "r²SCAN-D4": 13.2, "LC-ωPBE-D3(BJ)": 29.8, "ωB97M-V in C-PCM": 27.0}, "energy_without_thermal_terms_by_ωB97M-V_kJ_per_mol": -60.7, "centre": "Si2", "centre's_charge": 1.94, "centre's_neighbours": [{"atoms": "Si2–O10", "group": "OH(Si), which leaves", "length_ang": 1.892, "bond_order": 0.4, "charge": -0.89, "hydrogen_bonds_accepted": 0}, {"atoms": "Si2–F1", "group": "F", "length_ang": 1.705, "bond_order": 0.49, "charge": -0.61, "hydrogen_bonds_accepted": 0, "angle_from_the_leaving_atom": 87}, {"atoms": "Si2–F3", "group": "F", "length_ang": 1.693, "bond_order": 0.52, "charge": -0.64, "hydrogen_bonds_accepted": 0, "angle_from_the_leaving_atom": 87}, {"atoms": "Si2–O4", "group": "O(Si)", "length_ang": 1.718, "bond_order": 0.57, "charge": -1.03, "hydrogen_bonds_accepted": 0, "angle_from_the_leaving_atom": 89}, {"atoms": "Si2–F12", "group": "F", "length_ang": 1.686, "bond_order": 0.53, "charge": -0.64, "hydrogen_bonds_accepted": 0, "angle_from_the_leaving_atom": 177}, {"atoms": "Si2–O15", "group": "OH₂", "length_ang": 1.821, "bond_order": 0.46, "charge": -0.74, "hydrogen_bonds_accepted": 0, "angle_from_the_leaving_atom": 89}], "other_changing_bonds": [{"atoms": "O10–H22", "length_ang": 1.156, "bond_order": 0.47}, {"atoms": "F11–H27", "length_ang": 1.243, "bond_order": 0.32}, {"atoms": "O14–H22", "length_ang": 1.27, "bond_order": 0.36}, {"atoms": "O15–H27", "length_ang": 1.12, "bond_order": 0.51}]}], "net_reaction": {"about": "That bond's reaction with the neutral reagent, between separate molecules in the continuum with no explicit water, each at 1 mol/L but for water, which is pure. Against eight measured equilibria, ωB97M-V's net reactions are 28 kJ/mol (109%) too favourable for the four in which HF replaces a borate's OH, and 6 (47%) off on average for the rest. Against the NBS tables (Wagman et al., J. Phys. Chem. Ref. Data 11, Suppl. 2, 1982), ωB97M-V in SMD hydrates a lone HF 14 kJ/mol (43%) too weakly, and a water 4 kJ/mol (16%) too strongly, which by itself makes the side with HF too high.", "smiles": "F + F[Si]1(F)O[SiH2]O[SiH2]O[SiH2]O1 >> O[SiH2]O[SiH2]O[SiH2]O[Si](F)(F)F", "free_energy_at_25_C_kJ_per_mol": {"ωB97M-V": 8.8, "PBE0-D3(BJ)": 12.9, "r²SCAN-D4": 4.7, "LC-ωPBE-D3(BJ)": 14.2, "CCSD(T)": 12.8, "ωB97M-V in C-PCM": 12.9}, "energy_without_thermal_terms_by_ωB97M-V_kJ_per_mol": -31.6}, "other_saddles_or_held_points": {"about": "These are the structures' own B3LYP-D4 energies, with no thermal terms, above the reactants' complex. None is on the paths above.", "list": [{"between": ["intermediate 5", "intermediate 2"], "is_a_saddle": true, "energy_kJ_per_mol": -32.4, "changing_bonds_ang": ["O–H 1.19", "O–H 1.23"]}, {"between": ["intermediate 4", "an adduct"], "is_a_saddle": true, "energy_kJ_per_mol": 4.2, "changing_bonds_ang": ["O–H 1.19", "F–H 1.41", "O–H 1.23", "O–H 1.04"]}, {"between": ["the products' complex", "an adduct"], "is_a_saddle": true, "energy_kJ_per_mol": 9.1, "changing_bonds_ang": ["Si–O 2.50", "F–H 1.08", "O–H 1.28"]}, {"between": ["the products' complex", "intermediate 6"], "is_a_saddle": true, "energy_kJ_per_mol": 13.5, "changing_bonds_ang": ["Si–O 3.19"]}]}, "starts_in_the_search": 9269, "series": ["SiF₂ in a ring of O and SiH₂, in which what changes is the ring's size", "SiF₂–O in the ring SiF₂O(SiH₂O)₃ with each etchant"], "structures_ang": {"the separate cluster": ["F 0.216 1.779 -2.897", "Si 0.269 1.749 -1.304", "F 0.567 3.257 -0.882", "O -1.157 1.310 -0.744", "Si -2.205 0.443 0.187", "O -1.357 -0.577 1.136", "Si -0.278 -1.796 1.329", "O 1.046 -1.501 0.409", "Si 2.200 -0.486 -0.142", "O 1.479 0.828 -0.828", "H -3.086 -0.313 -0.723", "H -2.938 1.386 1.047", "H 0.104 -1.834 2.753", "H -0.870 -3.065 0.868", "H 3.033 -0.002 0.974", "H 2.976 -1.178 -1.184"], "the reactants' complex": ["F 0.460 -1.189 3.673", "Si 0.215 -0.638 2.188", "F 1.525 -1.115 1.416", "O 0.137 0.954 2.310", "Si -0.442 2.380 1.715", "O -1.939 2.181 1.093", "Si -2.875 1.481 -0.056", "O -2.991 -0.135 0.189", "Si -2.248 -1.557 0.487", "O -1.094 -1.380 1.651", "F -0.313 -0.313 -2.625", "F -0.115 0.373 -0.430", "O 1.396 -2.517 -2.586", "O 3.606 -1.347 -1.312", "O 2.462 1.034 -0.601", "H 0.490 2.921 0.713", "H -0.568 3.280 2.876", "H -4.234 2.030 0.119", "H -2.359 1.772 -1.405", "H -3.257 -2.472 1.050", "H -1.639 -2.108 -0.734", "H 1.497 0.833 -0.524", "H 2.182 -2.140 -2.130", "H 0.768 -1.769 -2.638", "H 3.826 -1.797 -0.482", "H 3.228 -0.474 -1.036", "H 2.526 1.704 -1.297", "H -0.242 0.005 -1.623"], "saddle 1": ["F -0.660 0.129 -2.215", "Si -1.765 0.370 -1.085", "F -3.063 0.545 -2.038", "O -1.690 1.803 -0.355", "Si -0.936 2.668 0.827", "O -0.934 1.867 2.250", "Si -0.611 0.455 3.018", "O -1.540 -0.761 2.428", "Si -1.784 -1.761 1.157", "O -2.168 -0.921 -0.210", "F -0.205 -3.294 -2.238", "F 0.244 0.050 0.234", "O 1.370 -1.979 -0.958", "O 3.155 -0.457 -2.393", "O 2.528 1.200 -0.333", "H -1.748 3.885 1.016", "H 0.436 3.007 0.410", "H 0.823 0.121 2.947", "H -1.031 0.647 4.421", "H -2.976 -2.570 1.471", "H -0.609 -2.618 0.926", "H 2.017 -1.532 -1.558", "H 0.449 -2.724 -1.703", "H 0.917 -1.230 -0.478", "H 2.787 -0.128 -3.227", "H 2.981 0.259 -1.730", "H 1.637 0.827 -0.093", "H 2.375 2.143 -0.493"], "intermediate 1": ["F 0.527 1.536 2.016", "Si -0.478 1.722 0.619", "F -1.474 1.967 -0.712", "O 0.855 1.524 -0.370", "Si 2.404 1.066 -0.033", "O 2.432 -0.389 0.722", "Si 1.978 -1.244 2.043", "O 0.354 -1.463 2.071", "Si -1.110 -0.749 2.250", "O -1.362 0.379 1.074", "F 0.593 -2.696 -1.376", "F -0.879 3.208 1.178", "O 0.330 1.092 -3.082", "O -3.022 -0.611 -0.967", "O -0.938 -1.271 -2.599", "H 3.083 2.079 0.799", "H 3.077 0.899 -1.334", "H 2.597 -2.578 1.937", "H 2.409 -0.539 3.269", "H -1.216 -0.142 3.592", "H -2.136 -1.789 2.049", "H -2.514 -0.188 -0.241", "H -0.263 1.751 -3.473", "H 0.443 1.374 -2.147", "H -3.421 -1.399 -0.567", "H -1.719 -1.046 -2.029", "H -0.047 -2.087 -1.878", "H -0.503 -0.404 -2.812"], "saddle 2": ["F -0.060 -2.844 -1.356", "Si -0.158 -1.411 -0.491", "F -0.904 -0.714 -1.853", "O -1.567 -1.737 0.375", "Si -3.152 -1.569 0.071", "O -3.561 0.002 -0.204", "Si -3.210 1.364 -1.040", "O -1.747 1.958 -0.610", "Si -0.133 1.653 -0.515", "O 0.183 0.176 0.100", "F 0.929 -2.035 0.615", "F 1.710 -1.044 -1.698", "O 1.039 0.346 2.675", "O 3.610 0.134 1.835", "O 3.461 0.267 -0.788", "H -3.556 -2.362 -1.114", "H -3.901 -2.001 1.269", "H -4.218 2.378 -0.672", "H -3.237 1.086 -2.492", "H 0.464 1.836 -1.855", "H 0.423 2.641 0.434", "H 2.477 -0.440 -1.263", "H 0.753 -0.426 3.186", "H 2.700 0.225 2.224", "H 0.667 0.209 1.768", "H 4.129 0.857 2.220", "H 3.358 1.199 -1.041", "H 3.502 0.248 0.220"], "intermediate 2": ["F -1.705 -1.544 0.269", "Si -0.856 -0.389 1.228", "F 0.017 0.751 2.164", "O -1.206 0.876 0.034", "Si -2.297 0.861 -1.169", "O -1.862 -0.136 -2.411", "Si -1.349 -1.648 -2.764", "O 0.101 -1.968 -2.076", "Si 0.894 -2.108 -0.639", "O 0.661 -0.817 0.337", "F -2.286 -0.017 2.074", "F -0.504 -1.598 2.375", "O 2.583 1.170 2.837", "O 0.676 2.752 -0.329", "O 2.416 0.976 0.252", "H -3.644 0.457 -0.706", "H -2.346 2.223 -1.746", "H -1.148 -1.702 -4.227", "H -2.351 -2.647 -2.337", "H 2.335 -2.135 -0.972", "H 0.490 -3.375 0.006", "H 1.706 0.198 0.269", "H 3.026 0.427 3.276", "H 1.627 0.941 2.833", "H -0.071 2.115 -0.144", "H 0.589 3.456 0.331", "H 2.665 1.091 1.228", "H 1.838 1.791 0.006"], "saddle 3": ["F -1.457 -1.595 0.705", "Si -0.583 -0.316 1.445", "F 0.381 0.925 2.102", "O -1.258 0.830 0.296", "Si -2.533 0.669 -0.699", "O -2.230 -0.356 -1.957", "Si -1.712 -1.856 -2.344", "O -0.140 -2.066 -1.927", "Si 0.935 -2.053 -0.690", "O 0.792 -0.686 0.234", "F -1.825 -0.030 2.555", "F 0.132 -1.430 2.506", "O 3.058 1.350 2.309", "O 0.384 2.911 -0.330", "O 2.325 1.116 -0.272", "H -3.737 0.184 0.012", "H -2.791 1.992 -1.308", "H -1.782 -1.978 -3.814", "H -2.551 -2.880 -1.687", "H 2.281 -1.990 -1.294", "H 0.768 -3.261 0.135", "H 1.546 0.196 -0.019", "H 3.552 0.592 2.657", "H 2.114 1.131 2.455", "H -0.271 2.204 -0.090", "H 0.105 3.236 -1.199", "H 1.706 1.899 -0.378", "H 2.791 1.263 0.595"], "intermediate 3": ["F -1.531 -1.582 0.974", "Si -0.871 -0.395 2.019", "F -0.031 0.724 2.950", "O -1.150 0.831 0.803", "Si -1.869 0.751 -0.647", "O -1.012 -0.194 -1.716", "Si -0.746 -1.793 -2.008", "O 0.513 -2.314 -1.097", "Si 1.235 -2.206 0.368", "O 0.821 -0.784 1.142", "F -2.341 -0.116 2.782", "F -0.470 -1.622 3.109", "O 1.485 1.205 -2.254", "O 0.306 3.126 1.205", "O 2.138 1.233 0.402", "H -3.246 0.216 -0.574", "H -1.859 2.110 -1.229", "H -0.337 -1.917 -3.419", "H -1.961 -2.577 -1.720", "H 2.691 -2.140 0.144", "H 0.841 -3.342 1.212", "H 1.367 0.071 0.864", "H 0.624 0.746 -2.208", "H 2.032 0.656 -2.836", "H -0.312 2.357 1.130", "H 0.064 3.714 0.474", "H 2.005 1.229 -0.580", "H 1.613 2.013 0.709"], "saddle 4": ["F -1.048 -1.126 2.973", "Si 0.262 -0.240 2.512", "F 0.911 0.360 3.884", "O 1.173 0.301 1.199", "Si 1.189 1.737 0.403", "O -0.136 1.940 -0.556", "Si -1.763 2.193 -0.493", "O -2.554 0.771 -0.395", "Si -2.550 -0.863 -0.237", "O -1.065 -1.459 0.095", "F 1.162 -1.653 2.517", "F -0.795 1.066 2.284", "O 2.884 -1.467 -0.088", "O 0.811 -1.781 -1.797", "O 0.365 0.623 -3.139", "H 2.350 1.697 -0.505", "H 1.276 2.865 1.352", "H -2.136 2.840 -1.766", "H -2.105 3.045 0.662", "H -3.062 -1.424 -1.509", "H -3.426 -1.210 0.899", "H 0.539 -0.256 -2.736", "H 3.103 -2.266 0.417", "H 1.638 -1.760 -1.246", "H 2.334 -0.922 0.520", "H 0.808 -2.638 -2.249", "H 0.235 1.202 -2.368", "H -0.398 -1.576 -0.633"], "the products' complex": ["F -3.973 -1.596 0.015", "Si -2.389 -1.229 -0.145", "F -1.414 -2.297 -0.905", "O -1.812 0.217 0.403", "Si -1.234 0.804 1.818", "O 0.188 0.100 2.222", "Si 1.078 -1.268 2.318", "O 1.276 -1.936 0.838", "Si 1.933 -1.804 -0.661", "O 1.651 -0.332 -1.322", "F -2.068 -2.004 1.327", "F -2.736 -0.532 -1.666", "O -0.419 0.605 -2.644", "O 2.013 2.066 -0.011", "O -0.167 3.045 -1.376", "H -0.978 2.243 1.620", "H -2.210 0.581 2.907", "H 2.397 -0.884 2.866", "H 0.404 -2.261 3.177", "H 1.375 -2.888 -1.492", "H 3.402 -1.915 -0.529", "H -0.877 3.211 -0.738", "H 0.811 -0.082 -1.819", "H -1.276 0.214 -2.384", "H 2.842 2.474 -0.303", "H 0.612 2.779 -0.827", "H -0.418 1.505 -2.232", "H 1.989 1.186 -0.456"], "intermediate 4": ["F -0.821 0.999 -1.569", "Si -0.745 1.109 0.143", "F -0.519 1.330 1.801", "O -2.141 0.134 0.367", "Si -3.223 -0.497 -0.654", "O -2.558 -1.610 -1.676", "Si -1.338 -1.895 -2.726", "O 0.113 -1.889 -1.970", "Si 1.152 -0.999 -1.055", "O 0.405 -0.218 0.164", "F 2.546 0.105 3.388", "F -1.601 2.574 0.059", "O 0.817 -1.311 2.527", "O 2.992 1.748 1.249", "O 0.822 2.256 -0.131", "H -3.874 0.543 -1.487", "H -4.241 -1.225 0.136", "H -1.536 -3.254 -3.270", "H -1.350 -0.888 -3.809", "H 2.093 -1.961 -0.441", "H 1.879 -0.067 -1.944", "H 3.632 1.285 0.686", "H 0.012 -1.251 3.066", "H 0.588 -0.895 1.642", "H 2.856 1.156 2.022", "H 0.619 3.195 0.012", "H 1.638 2.040 0.422", "H 1.785 -0.516 3.050"], "intermediate 5": ["F -1.288 -1.811 0.427", "Si -0.615 -0.539 1.350", "F 0.013 0.841 2.110", "O -0.909 0.543 -0.215", "Si -1.848 0.127 -1.534", "O -1.122 -1.021 -2.440", "Si -0.369 -2.480 -2.440", "O 0.977 -2.439 -1.516", "Si 1.539 -2.261 0.025", "O 0.978 -0.909 0.735", "F -0.425 -1.504 2.710", "F -2.171 -0.086 1.831", "O -0.416 3.528 1.984", "O 0.488 2.612 -0.462", "O 2.670 1.198 0.299", "H -3.165 -0.333 -1.069", "H -1.937 1.351 -2.351", "H 0.055 -2.740 -3.829", "H -1.298 -3.524 -1.959", "H 3.007 -2.130 -0.088", "H 1.181 -3.476 0.791", "H 3.069 1.490 1.133", "H -0.394 2.567 2.174", "H -1.356 3.764 1.991", "H -0.319 1.413 -0.314", "H 1.374 2.244 -0.210", "H 2.083 0.439 0.545", "H 0.199 3.138 0.321"], "intermediate 6": ["F 1.213 0.063 1.991", "Si -0.235 0.953 1.799", "F 0.582 2.359 2.271", "O -1.048 -0.404 1.130", "Si -0.644 -1.950 0.911", "O 0.591 -2.113 -0.196", "Si 2.218 -1.873 -0.275", "O 2.533 -0.318 -0.684", "Si 2.081 1.240 -0.468", "O 0.480 1.341 -0.008", "F -3.284 1.483 -0.242", "F -0.728 0.645 3.377", "O -0.630 -1.438 -2.710", "O -1.179 1.115 -1.910", "O -1.642 1.943 1.393", "H -0.207 -2.610 2.162", "H -1.796 -2.657 0.316", "H 2.842 -2.204 1.021", "H 2.735 -2.722 -1.364", "H 2.915 1.883 0.556", "H 2.178 1.913 -1.778", "H -0.220 1.258 -0.776", "H -1.372 -2.030 -2.902", "H -1.492 2.895 1.475", "H -1.083 0.182 -2.228", "H -0.211 -1.808 -1.908", "H -2.544 1.683 0.513", "H -2.053 1.171 -1.467"], "saddle 5": ["F -0.967 1.024 -1.416", "Si -1.236 0.969 0.274", "F -1.186 1.155 1.939", "O -2.617 0.043 0.209", "Si -3.491 -0.638 -0.986", "O -2.583 -1.688 -1.867", "Si -1.199 -1.903 -2.714", "O 0.107 -1.797 -1.733", "Si 1.003 -0.819 -0.763", "O 0.079 -0.111 0.396", "F 3.057 -0.330 3.050", "F -1.756 2.538 0.158", "O 0.725 -0.899 2.876", "O 3.437 1.332 0.887", "O 1.049 2.672 0.376", "H -4.031 0.397 -1.896", "H -4.578 -1.419 -0.363", "H -1.227 -3.273 -3.261", "H -1.105 -0.892 -3.789", "H 1.960 -1.688 -0.049", "H 1.711 0.172 -1.595", "H 3.832 0.815 0.169", "H 0.192 -0.394 3.511", "H 0.425 -0.586 1.978", "H 3.350 0.706 1.636", "H 1.887 2.172 0.504", "H 1.104 3.013 -0.528", "H 2.058 -0.569 3.000"], "saddle 6": ["F 1.233 0.070 2.028", "Si -0.205 0.947 1.758", "F 0.546 2.388 2.233", "O -1.042 -0.422 1.143", "Si -0.638 -1.964 0.906", "O 0.593 -2.114 -0.207", "Si 2.221 -1.875 -0.286", "O 2.541 -0.315 -0.665", "Si 2.054 1.236 -0.440", "O 0.460 1.296 0.021", "F -3.221 1.440 -0.360", "F -0.741 0.689 3.336", "O -0.655 -1.389 -2.689", "O -1.130 1.106 -1.801", "O -1.676 1.941 1.356", "H -0.192 -2.634 2.150", "H -1.793 -2.669 0.312", "H 2.843 -2.233 1.004", "H 2.733 -2.708 -1.391", "H 2.907 1.890 0.563", "H 2.130 1.910 -1.752", "H -0.306 1.206 -0.840", "H -1.417 -1.959 -2.875", "H -1.525 2.899 1.365", "H -1.050 0.178 -2.156", "H -0.222 -1.789 -1.908", "H -2.421 1.689 0.559", "H -2.029 1.187 -1.365"]}, "run_times": ["search by a learned potential (OrbMol-v2) plus a model of solvation (28 atoms): 593 s on 32 vCPUs (AMD EPYC).", "convergence of saddles, with the descents to their ends, by B3LYP-D4 in C-PCM water, in PySCF, 10 runs (28 atoms): 362 to 1,052 s each on 16 vCPUs (AMD EPYC, Intel Xeon).", "relaxation of the lowest candidates by B3LYP-D4 in C-PCM water, in PySCF, 8 runs (28 atoms): 437 to 964 s each on 16 vCPUs (AMD EPYC, Intel Xeon).", "vibrations by B3LYP-D4 in C-PCM water, in PySCF, 14 runs (28 atoms): 676 to 963 s each on 32 vCPUs (AMD EPYC, Intel Xeon).", "def2-TZVPD single points in PySCF, in four functionals in SMD water, and in ωB97M-V also in C-PCM and a vacuum, 17 runs (28 atoms): 780 to 1,177 s each on 8 vCPUs (AMD EPYC, Intel Xeon).", "search by a learned potential (OrbMol-v2) plus a model of solvation, 4 runs (12 to 18 atoms): 50 to 333 s each on 16 vCPUs (AMD EPYC, Intel Xeon).", "relaxation of the lowest candidates by B3LYP-D4 in C-PCM water, in PySCF, 2 runs (16 to 18 atoms): 247 to 248 s each on 8 vCPUs (AMD EPYC).", "vibrations by B3LYP-D4 in C-PCM water, in PySCF, 2 runs (16 to 18 atoms): 256 to 374 s each on 16 vCPUs (AMD EPYC).", "relaxation of the lowest candidates by B3LYP-D4 in C-PCM water, in PySCF, 5 runs (2 to 12 atoms): 12 to 130 s each on 4 vCPUs (AMD EPYC, Intel Xeon).", "vibrations by B3LYP-D4 in C-PCM water, in PySCF, 4 runs (2 to 12 atoms): 7 to 189 s each on 4 vCPUs (AMD EPYC, Intel Xeon).", "def2-TZVPD single points in PySCF, in four functionals in SMD water, and in ωB97M-V also in C-PCM and a vacuum, 5 runs (2 to 18 atoms): 11 to 509 s each on 4 vCPUs (AMD EPYC, Intel Xeon).", "search by a learned potential (OrbMol-v2) plus a model of solvation (2 atoms): 11 s on 4 vCPUs (AMD EPYC)."]}